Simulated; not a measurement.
{"formula": "Rh5In3", "space_group": "Cmmm", "property": "Bader charges", "method": {"name": "r²SCAN, with Bader's analysis of the density", "program": "our DFT code", "known_error": "In our tests on over 100 crystals, our DFT code's and VASP's mean charges of an element differed by 0.01 e in the median, and by about 0.3 e at most, in perchlorates, where our DFT code's match a calculation with all the electrons."}, "notes": ["Sites are numbered by element in the order of the structure's list, and are given only where an element's atoms differ by 0.05 e or more.", "A Bader charge is not an oxidation state: in a salt it's usually smaller, and in an alloy it also counts how the atoms share the space.", "Our own script averages the atoms' charges, and gives any maximum of the density on a bond between two like atoms of a non-metal or metalloid to those atoms.", "Electrons between the atoms, as in an electride, count as an atom's unless the density has a maximum there."], "structure": {"cell": {"a": 6.904, "b": 8.57, "c": 4.283}, "sites": [["Rh", "2a", 0, 0, 0], ["Rh", "4e", 0.25, 0.25, 0], ["Rh", "4h", 0.2677, 0, 0.5], ["In", "2b", 0.5, 0, 0], ["In", "4j", 0, 0.2282, 0.5]], "relaxed_in": "r²SCAN", "starting_structure": "a calculated one from the Alexandria database"}, "values": {"mean_charges_e": {"Rh": -0.44, "In": 0.73}, "charges_of_unlike_sites_e": {"Rh1": -0.23, "Rh2": -0.47, "Rh3": -0.51, "In1": 0.68, "In2": 0.75}, "mean_basin_volumes_Å3": {"Rh": 16.8, "In": 14.3}}, "ground_state": {"method": "r²SCAN", "program": "our DFT code", "energy_above_hull_meV_per_atom": 70, "magnetic_order": "none"}, "run_times": {"this_property": ["Our DFT code, r²SCAN single point with Bader charges (8 atoms, 686 k-points): 37 s on 4 vCPUs (AMD EPYC)."]}}